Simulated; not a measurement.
{"formula": "InBi", "space_group": "F-43m", "property": "optical response and colour of a metal", "method": {"name": "r²SCAN+rVV10", "program": "dft", "known_error": "In our tests on 21 metals, its reflectance near 633 nm missed the measured one by 4 percentage points in the median, but by 19 to 28 in copper, TiN and AuAl₂, and in an earlier test by 38 in VN."}, "notes": ["The spectrum is that of independent particles, without local fields or spin–orbit coupling. The free electrons' damping isn't calculated, but taken as 0.1 eV. The transitions between bands are smeared by 0.1 eV, and their lifetimes, which would smooth peaks and dips, are left out.", "A reflectance is a flat surface's at normal incidence, and the colour is that of its mirror reflection in daylight. They and ε are means over polarisations. The film is free-standing and has that mean ε, and the sunlight is AM1.5G. The sphere is far smaller than the wavelength, and a value for a range is a mean over photon energy. The dip is the lowest clear local minimum from 390 to 750 nm, and its place is only rough."], "caution": "Some of these results are doubtful; see the notes after them.", "values": {"unscreened_plasma_energy_of_free_electrons_eV": null, "lowest_plasmon_eV": null, "interband_onset_eV": null, "reflectance_percent": {"450 nm": 36, "550 nm": 37, "633 nm": 41, "650 nm": 41}, "permittivity_at_633_nm": {"ε1": 5.7, "ε2": 13}, "dip_in_reflectance": {"wavelength_nm": 480, "reflectance_percent": 36}, "interband_ε2": {"0.5 eV": 7.9, "0.75 eV": 10, "1 eV": 20, "1.25 eV": 25, "1.5 eV": 18, "2 eV": 12, "3 eV": 13, "5 eV": 8.2}, "colour_CIELAB": {"L*": 68, "a*": 3, "b*": 1, "C*": 3}, "sunlight_absorbed_by_an_opaque_piece_percent": 55, "daylight_through_a_10_nm_film_percent": 37, "absorption_of_a_small_sphere_in_water_um2_per_um3": {"400 to 700 nm": 11, "700 to 1350 nm": 4.9}, "mean_interband_ε2_from_800_to_2500_nm": 17}, "structure": {"cell": {"a": 6.714}, "sites": [["In", "4a", 0, 0, 0], ["Bi", "4c", 0.25, 0.25, 0.25]], "relaxed_in": "r²SCAN+rVV10", "starting_structure": "a calculated one from the Alexandria database"}, "ground_state": {"method": "r²SCAN+rVV10", "program": "dft", "energy_above_hull_meV_per_atom": 0, "magnetic_order": "none"}, "notes_on_the_results": {"notes": ["In this method it is a semimetal, whose few free carriers depend on how the Fermi level is smeared. Their plasma energy comes out about 0.5 eV, which is too rough to count as a value, and the plasmon gets none either.", "Up to 8 eV, the mean ε₂ of the transitions between bands has local peaks of 27 at 1.2 eV, 27 at 3.5 eV and 10 at 4.9 eV. It is already over 1 at 0.3 eV, the lowest energy that is looked at, so no onset is given.", "Between 0.5 and 5 eV, a small sphere of it in water absorbs with its most prominent peak at 4.58 eV, where its cross-section for each volume is 68 μm² per μm³ and ε is −3.0 + 7.2i. The sphere's plasmon needs ε₁ near −3.5 and a small ε₂.", "The remaining notes are on the crystal's structure and ground state.", "The ground state's bands, in r²SCAN+rVV10, touch or overlap only slightly, and that functional can close a real gap.", "Spin–orbit coupling takes the ground state's density of states at the Fermi level from 0.02 to 0.08 per eV per atom."]}, "run_times": {"this_property": ["r²SCAN+rVV10 single point with independent-particle optics (2 atoms, 9×9×9 k-mesh, 21 empty bands): 24 s on 4 vCPUs (AMD EPYC)."]}}